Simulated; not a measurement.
{"formula": "BaTiO3", "space_group": "R3m", "property": "surface energy and band edges", "of": {"face": "(1 0 -1 1)", "terminations": ["Ba, with O at 0.09 Å beneath it as cut", "2 O, with Ti at 0.11 Å beneath it as cut"]}, "method": {"name": "r²SCAN on a slab", "program": "dft"}, "notes": ["The cut breaks 24.7 Ba–O (2.78 to 2.84 Å) and 6.2 Ti–O (2.16 Å) bonds per nm², for the two new faces together.", "The slab's two sides differ, so its energy and stress are their means, and any pair of numbers is in the order of the terminations.", "The slab is bare and stoichiometric. A learned potential (PET-OMat) chose its cut.", "The remaining notes are on the crystal's structure and ground state.", "The gap in r²SCAN is typically 20 to 30% too narrow, by our tests."], "caution": "Some of these results are doubtful; see the notes after them.", "structure": {"cell": {"a": 5.68, "c": 6.994}, "sites": [["Ba", "3a", 0, 0, 0], ["Ti", "3a", 0, 0, 0.4866], ["O", "9b", 0.1635, 0.8365, 0.3496]], "relaxed_in": "r²SCAN", "starting_structure": "a measured one from the Crystallography Open Database", "slab": {"atoms": 30, "thickness_A": 24.1, "surface_cell": {"a": 4.02, "b": 4.02, "gamma": 90.2}}}, "values": {"mean_surface_energy_J_per_m2": null, "ionisation_energy_eV": null, "electron_affinity_eV": null}, "ground_state": {"method": "r²SCAN", "program": "dft", "energy_above_hull_meV_per_atom": 0, "magnetic_order": "none"}, "notes_on_the_results": {"notes": ["As cut, the slab has an electric field inside, from a polar cut or from charge that passes between its sides, and it wasn't relaxed. Another termination of this face needn't have one. Such a field tilts a slab's levels, and makes its energy depend on its thickness. So its figures are unreliable, and none is given as a value."], "on_the_method": {"known_error": "None applies, since it gives no value."}}, "run_times": {"this_property": ["The learned potential PET-OMat, first guess at the structure, which DFT may not use (5 atoms): 10 s on 4 vCPUs (AMD EPYC).", "The learned potential PET-OMat, screening and relaxations of candidate slabs, 4 runs (at most 128 atoms): from 38 s (1 face) to 4.4 min (12 faces) on 16 vCPUs, summing to 7.1 min.", "r²SCAN single point, 8 runs (cell with vacuum): from 22 s (40 atoms, 20 k-points) to 5.8 min (55 atoms, 80 k-points) on 16 vCPUs, summing to 12 min.", "r²SCAN single point, 12 runs: from 4 s (5 atoms, 150 k-points) to 81 s (35 atoms, 6 k-points, cell with vacuum) on 4 vCPUs, summing to 7.8 min.", "r²SCAN relaxation in a fixed cell, 6 runs (cell with vacuum): from 54 s (40 atoms, 12 k-points, 5 steps) to 9.6 min (55 atoms, 9 k-points, 12 steps) on 16 vCPUs, summing to 19 min.", "r²SCAN single point with band energies, 3 runs (cell with vacuum): from 2.2 min (40 atoms, 20 k-points, bands at 46 k-points) to 3.1 min (55 atoms, 12 k-points, bands at 29 k-points) on 16 vCPUs, summing to 7.9 min.", "r²SCAN single point with band energies, 2 runs (5 atoms, bands at 1 k-point): 2 s (128 k-points) and 5 s (108 k-points) on 4 vCPUs (AMD EPYC).", "HSE06 single point with band energies (5 atoms, 128 k-points, bands at 2 k-points): 12 s on 16 vCPUs (Intel Xeon).", "HSE06 single point, 3 runs (cell with vacuum): from 2.5 min (30 atoms, 9 k-points) to 10 min (35 atoms, 6 k-points) on 16 vCPUs (AMD EPYC), summing to 16 min.", "Together these used 17 vCPU-hours.", "These runs were for 5 cuts of its faces together."]}}